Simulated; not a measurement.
{"property": "hyperfine couplings of a paramagnetic defect, as ESR and ENDOR would see them", "host": "bulk hexagonal BN", "formula": "BN", "defect": "Be on a site of B next to Be on a site of B", "symbol": "Be_B–Be_B", "charge": 0, "spin_S": "1", "method": "Every coupling is calculated by DFT, and not measured, in the plane-wave PAW program VASP 6.6.1 (a patched build), with the tensors as in Szász, Hornos, Marsman and Gali (Phys. Rev. B 88, 075202). Each is under its method's name: the screened hybrid HSE06; DD-PBE0, an unscreened hybrid with a share of 1/ε∞ = 0.262 of exact exchange (with ε∞ from r²SCAN in our DFT code); the meta-GGA r²SCAN; or the GGA PBEsol. With less exact exchange a trapped carrier tends to spread further. The cell has 168 sites, on the measured lattice (Wyckoff, Crystal Structures, volume 1, 1963), with the Γ point alone, a cutoff of 400 eV and the PAW files B, Be_sv and N. The starting structure and the spin came from an earlier search over sites, shapes and spins, in r²SCAN and HSE06 in our DFT code. HSE06 relaxed it at that spin, aiming at forces under 0.05 eV/Å. Each method was then made self-consistent at that one structure and spin, from HSE06's orbitals. The contact term includes VASP's perturbative term for the core's polarisation at B and N, which VASP finds with a GGA's potential in every method. No zero-field splitting is given, since this method can't give one for spins on heavier atoms or on separate anions. The calculation is scalar-relativistic, with no spin–orbit coupling, and so has no g shift and no orbital term. It has no vibrations either. Nuclear spins, moments and abundances are from EasySpin's table, after Stone (IAEA INDC(NDS)-0658 and 0650).", "lab_check": "For nuclei other than transition-metal guests' own, the method passed its check against 73 measured couplings of 45 centres: HSE06's median error in a coupling's size was 7%, with 65 within 30%. DD-PBE0's was 7%, r²SCAN's 10% and PBEsol's 19%. HSE06's median error in 16 measured quadrupole couplings' sizes was 8%, and 58 of 71 centres had the point group of their source's model. Signs weren't checked, and many of the measured values were read from abstracts or from others' tables. Another 8 measured centres have no finished calculation.", "known_error": "In tests in HSE06 on a few centres, the largest coupling of the atom with the most spin changed by up to 7% in a cell twice as large (5 centres, in SiC, AlN, Si₃N₄ and HfO₂), by up to 3% with a higher cutoff and finer grids (9 centres), and by under 1% when relaxed further (10). In the first two of those tests, weaker couplings changed by up to 11% and 6%. All of those were at the Γ point. For five more centres in smaller cells of InGaZnO₄, In₂O₃ and ZnO, three of them at a mean-value point, the higher cutoff and finer grids changed none by over 4%. In narrower gaps the spin reaches further, and the errors are larger: for Se⁺ in Si, in PBEsol, 512 sites on a mesh changed the nearest Si's coupling by about 20%, and a weaker one by over a factor of two. Each PAW file was tested on a few small radicals or free ions, against all-electron X2C in PySCF in the same functional, with the coupling's operator by our own code. Each isotope below has VASP's error in a for the worst test with s-like spin, and for the worst with pure p or d spin, whose a comes from polarisation alone, where there was such a test. Those errors are percentages of the all-electron HSE06 value, and a positive one lies on the side away from zero. With p or d spin, much of r²SCAN's and PBEsol's difference from HSE06 in a is this error in the core's treatment, so b and the atoms' spins compare the functionals more fairly. The field gradients weren't tested in that way. Quadrupole couplings of B, Zn, Ga, Ge and In may be somewhat off. Searching 61 defects again, with three times the random moves, found a lower state at 7 of their 183 stable charges (4%).", "definitions": "Couplings are for H = S·A·I, with the state's whole spin S, and include the sign of the isotope's magnetic moment. The isotropic part a is the contact term. The axial part b is half of the dipolar principal value of largest size, so an axial tensor has a + 2b along its axis and a − b across it. At g = 2, 28.0 MHz splits a line by 1 mT. Vzz is the electric field gradient's principal value of largest size, and η is |Vxx − Vyy|/|Vzz|. In the methods other than HSE06, b and Vzz are from the principal values whose axes lie nearest to HSE06's. An atom's spin is the net spin, in electrons, of all the space that is nearer to it than to any other atom, so a vacancy's is shared among its neighbours. The parts by angular momentum are those within its PAW sphere, which misses much of a diffuse orbital and can take in some of a neighbour's. Places are in Å from the defect's middle. They and the axes are in the Cartesian frame of the primitive cell below. A small v is a vacancy.", "notes": ["The quadrupole coupling of Be may be somewhat too large, through its PAW file.", "In r²SCAN the a of Be is a little rough. "], "structure_in_HSE06": {"in_words": "One Be lies on a 3-fold site of B, with 3 N at 1.55 to 1.59 Å. One Be lies 0.89 Å from a 3-fold site of B, with 3 N at 1.60 to 1.65 Å. Those two atoms are 2.69 Å apart.", "atoms_as_element_x_y_z_spin": ["Be 0.63 1.09 -0.47 0.02", "Be -0.63 -1.09 0.47 0.01", "N 0.62 2.64 -0.48 0.04", "N 1.98 0.30 -0.45 0.14", "N -0.74 0.43 -0.02 0.72", "N -1.93 -1.81 -0.12 0.15", "N 0.74 -1.84 -0.06 0.59"]}, "spin_on_all_atoms_by_element": {"HSE06": {"B": -0.02, "Be": 0.02, "N": 1.99}, "DD-PBE0": {"B": -0.02, "Be": 0.02, "N": 1.99}, "r²SCAN": {"B": -0.03, "Be": 0.02, "N": 2.01}, "PBEsol": {"B": 0.05, "Be": 0.04, "N": 1.92}}, "isotopes": {"⁹Be": {"I": "3/2", "γ/2π_MHz/T": -5.983, "Q_barn": 0.0529, "natural_abundance_percent": 100.0, "tests_on_radicals": {"with s-like spin": {"all_electron_a_in_HSE06_MHz": -180, "VASP's_error_percent": {"HSE06": 0, "r²SCAN": -8, "PBEsol": 1}}, "VASP's_error_in_b_in_HSE06_percent": -4}}, "¹⁴N": {"I": "1", "γ/2π_MHz/T": 3.078, "Q_barn": 0.02044, "natural_abundance_percent": 99.632, "tests_on_radicals": {"with s-like spin": {"all_electron_a_in_HSE06_MHz": 127, "VASP's_error_percent": {"HSE06": 2, "r²SCAN": 13, "PBEsol": 5}}, "with pure p spin": {"all_electron_a_in_HSE06_MHz": 26.2, "VASP's_error_percent": {"HSE06": 6, "r²SCAN": 67, "PBEsol": 22}}, "VASP's_error_in_b_in_HSE06_percent": 3}}, "¹¹B": {"I": "3/2", "γ/2π_MHz/T": 13.663, "Q_barn": 0.04059, "natural_abundance_percent": 80.1, "tests_on_radicals": {"with s-like spin": {"all_electron_a_in_HSE06_MHz": 375, "VASP's_error_percent": {"HSE06": 1, "r²SCAN": 2, "PBEsol": 4}}, "with pure p spin": {"all_electron_a_in_HSE06_MHz": -22.0, "VASP's_error_percent": {"HSE06": 99, "r²SCAN": -81, "PBEsol": 5}}, "VASP's_error_in_b_in_HSE06_percent": 2}}}, "about_the_shells": "No symmetry was imposed on the runs. The approximate point group has those of the crystal's operations that keep the nearby atoms within 0.07 Å (0.2 Å in a flexible network, if its bonds match), and the main spins and their couplings within 15%, in HSE06 or on a mesh if one was run. Spins and tensors are averaged over it, since the supercell and its k-point often have less symmetry than the defect. Where they split like nuclei by more than that, the group found is too low. A shell is the nuclei of one element that lie about as far from the defect's middle and whose principal values match within about 5% of the largest, by symmetry or by chance. Its values are their mean, and its place, neighbours and axis are those of one of them. Only the defect's own atoms, those with the most spin and the most strongly coupled are given, and none that lies nearly as close to the defect's image in the next cell. The values are for one frozen structure, whose spin can be gathered on fewer atoms than ESR finds. A real centre that hops or tunnels between like distortions shows their average, and one on another of the host's sites may differ.", "approximate_point_group": "C1", "shells": [{"nucleus": "⁹Be", "count": 1, "role": "the defect's own", "place_Å": "-0.63 -1.09 0.47", "from_the_nearest_atom_with_the_most_spin_Å": 1.6, "neighbours": "3 N at 1.60 to 1.65 Å", "spin_on_each_atom": {"HSE06": 0.007, "DD-PBE0": 0.007, "r²SCAN": 0.005, "PBEsol": 0.015}, "spin_in_its_sphere_in_HSE06": {"s": -0.007, "p": 0.003}, "isotropic_a_MHz": {"HSE06": 4.94, "DD-PBE0": 5.0, "r²SCAN": 5.28, "PBEsol": 3.54}, "axial_b_MHz": {"HSE06": -0.7, "DD-PBE0": -0.7, "r²SCAN": -0.66, "PBEsol": -0.59}, "principal_values_in_HSE06_MHz": [6.23, 5.04, 3.55], "quadrupole_coupling_eQVzz/h_MHz": {"HSE06": 1.51, "DD-PBE0": 1.51, "r²SCAN": 1.46, "PBEsol": 1.48}, "η_in_HSE06": 0.11}, {"nucleus": "⁹Be", "count": 1, "role": "the defect's own", "place_Å": "0.63 1.09 -0.47", "from_the_nearest_atom_with_the_most_spin_Å": 1.59, "neighbours": "3 N at 1.55 to 1.59 Å", "spin_on_each_atom": {"HSE06": 0.015, "DD-PBE0": 0.015, "r²SCAN": 0.012, "PBEsol": 0.02}, "spin_in_its_sphere_in_HSE06": {"s": -0.003, "p": 0.005}, "isotropic_a_MHz": {"HSE06": 2.46, "DD-PBE0": 2.45, "r²SCAN": 2.91, "PBEsol": 1.95}, "axial_b_MHz": {"HSE06": -0.86, "DD-PBE0": -0.87, "r²SCAN": -0.83, "PBEsol": -0.77}, "principal_values_in_HSE06_MHz": [3.53, 3.11, 0.73], "axis_of_b_in_HSE06": "0.83 0.35 -0.44", "quadrupole_coupling_eQVzz/h_MHz": {"HSE06": 2.4, "DD-PBE0": 2.4, "r²SCAN": 2.28, "PBEsol": 2.31}, "η_in_HSE06": 0.29}, {"nucleus": "¹⁴N", "count": 1, "role": "the one with the most spin in HSE06", "place_Å": "-0.74 0.43 -0.02", "neighbours": "1 B at 1.42 Å and 2 Be at 1.59 to 1.60 Å", "spin_on_each_atom": {"HSE06": 0.717, "DD-PBE0": 0.723, "r²SCAN": 0.684, "PBEsol": 0.586}, "spin_in_its_sphere_in_HSE06": {"s": 0.017, "p": 0.486}, "isotropic_a_MHz": {"HSE06": 10.1, "DD-PBE0": 10.1, "r²SCAN": 19.8, "PBEsol": 6.03}, "core's_part_of_a_in_HSE06_MHz": -17.6, "axial_b_MHz": {"HSE06": 17.6, "DD-PBE0": 17.7, "r²SCAN": 16.9, "PBEsol": 14.0}, "principal_values_in_HSE06_MHz": [45.2, -7.8, -7.21], "axis_of_b_in_HSE06": "0.26 0.68 0.69", "quadrupole_coupling_eQVzz/h_MHz": {"HSE06": 5.67, "DD-PBE0": 5.73, "r²SCAN": 5.36, "PBEsol": 4.57}, "η_in_HSE06": 0.28}, {"nucleus": "¹⁴N", "count": 1, "place_Å": "0.74 -1.84 -0.06", "from_the_nearest_atom_with_the_most_spin_Å": 2.71, "neighbours": "2 B at 1.46 to 1.47 Å and 1 Be at 1.65 Å", "spin_on_each_atom": {"HSE06": 0.594, "DD-PBE0": 0.609, "r²SCAN": 0.511, "PBEsol": 0.397}, "spin_in_its_sphere_in_HSE06": {"s": 0.015, "p": 0.403}, "isotropic_a_MHz": {"HSE06": 10.4, "DD-PBE0": 10.5, "r²SCAN": 16.3, "PBEsol": 4.82}, "core's_part_of_a_in_HSE06_MHz": -14.7, "axial_b_MHz": {"HSE06": 14.9, "DD-PBE0": 15.2, "r²SCAN": 13.0, "PBEsol": 9.78}, "principal_values_in_HSE06_MHz": [40.1, -4.56, -4.38], "axis_of_b_in_HSE06": "0.49 -0.25 0.83", "quadrupole_coupling_eQVzz/h_MHz": {"HSE06": 4.49, "DD-PBE0": 4.6, "r²SCAN": 3.86, "PBEsol": 3.1}, "η_in_HSE06": 0.44}, {"nucleus": "¹⁴N", "count": 1, "place_Å": "-1.93 -1.81 -0.12", "from_the_nearest_atom_with_the_most_spin_Å": 2.54, "neighbours": "2 B at 1.42 to 1.43 Å and 1 Be at 1.60 Å", "spin_on_each_atom": {"HSE06": 0.146, "DD-PBE0": 0.141, "r²SCAN": 0.176, "PBEsol": 0.193}, "spin_in_its_sphere_in_HSE06": {"s": 0.008, "p": 0.109}, "isotropic_a_MHz": {"HSE06": 9.01, "DD-PBE0": 9.05, "r²SCAN": 11.2, "PBEsol": 7.85}, "core's_part_of_a_in_HSE06_MHz": -3.96, "axial_b_MHz": {"HSE06": 3.96, "DD-PBE0": 3.85, "r²SCAN": 4.7, "PBEsol": 4.94}, "principal_values_in_HSE06_MHz": [16.9, 5.22, 4.89], "axis_of_b_in_HSE06": "0.73 0.49 -0.48", "quadrupole_coupling_eQVzz/h_MHz": {"HSE06": -1.2, "DD-PBE0": -1.19, "r²SCAN": -1.33, "PBEsol": -1.35}, "η_in_HSE06": 0.52}, {"nucleus": "¹¹B", "count": 1, "place_Å": "1.98 -1.09 -0.33", "from_the_nearest_atom_with_the_most_spin_Å": 3.13, "neighbours": "3 N at 1.40 to 1.47 Å", "spin_on_each_atom": {"HSE06": -0.019, "DD-PBE0": -0.02, "r²SCAN": -0.017, "PBEsol": -0.001}, "spin_in_its_sphere_in_HSE06": {"s": -0.005, "p": -0.023}, "isotropic_a_MHz": {"HSE06": -11.6, "DD-PBE0": -11.8, "r²SCAN": -12.0, "PBEsol": -7.08}, "core's_part_of_a_in_HSE06_MHz": 1.9, "axial_b_MHz": {"HSE06": -1.79, "DD-PBE0": -1.82, "r²SCAN": -1.54, "PBEsol": -1.14}, "principal_values_in_HSE06_MHz": [-15.2, -11.6, -8.05], "quadrupole_coupling_eQVzz/h_MHz": {"HSE06": 3.66, "DD-PBE0": 3.68, "r²SCAN": 3.75, "PBEsol": 3.5}, "η_in_HSE06": 0.32}, {"nucleus": "¹¹B", "count": 1, "place_Å": "-1.95 1.15 -0.25", "from_the_nearest_atom_with_the_most_spin_Å": 1.42, "neighbours": "3 N at 1.42 to 1.44 Å", "spin_on_each_atom": {"HSE06": 0.009, "DD-PBE0": 0.009, "r²SCAN": 0.003, "PBEsol": 0.013}, "spin_in_its_sphere_in_HSE06": {"s": -0.004, "p": -0.007}, "isotropic_a_MHz": {"HSE06": -11.3, "DD-PBE0": -11.4, "r²SCAN": -12.9, "PBEsol": -8.11}, "core's_part_of_a_in_HSE06_MHz": 0.65, "axial_b_MHz": {"HSE06": 1.91, "DD-PBE0": 1.92, "r²SCAN": 1.82, "PBEsol": 1.62}, "principal_values_in_HSE06_MHz": [-13.4, -13.0, -7.49], "axis_of_b_in_HSE06": "0.84 -0.52 0.14", "quadrupole_coupling_eQVzz/h_MHz": {"HSE06": 3.89, "DD-PBE0": 3.91, "r²SCAN": 3.91, "PBEsol": 3.58}, "η_in_HSE06": 0.02}, {"nucleus": "¹¹B", "count": 1, "place_Å": "0.67 -3.28 -0.28", "from_the_nearest_atom_with_the_most_spin_Å": 3.97, "neighbours": "3 N at 1.44 to 1.46 Å", "spin_on_each_atom": {"HSE06": -0.006, "DD-PBE0": -0.006, "r²SCAN": -0.009, "PBEsol": 0.002}, "spin_in_its_sphere_in_HSE06": {"s": -0.004, "p": -0.014}, "isotropic_a_MHz": {"HSE06": -9.98, "DD-PBE0": -10.2, "r²SCAN": -10.2, "PBEsol": -5.98}, "core's_part_of_a_in_HSE06_MHz": 1.19, "axial_b_MHz": {"HSE06": 1.66, "DD-PBE0": 1.68, "r²SCAN": 1.46, "PBEsol": 1.17}, "principal_values_in_HSE06_MHz": [-12.2, -11.0, -6.67], "axis_of_b_in_HSE06": "-0.01 0.98 0.19", "quadrupole_coupling_eQVzz/h_MHz": {"HSE06": 3.74, "DD-PBE0": 3.76, "r²SCAN": 3.77, "PBEsol": 3.47}, "η_in_HSE06": 0.14}], "agreement_between_methods": {"about": "Each is against HSE06. The overlap is 1 − Σ|s − s′|/Σ(|s| + |s′|) over all atoms, and is 1 where their spins are the same. The counts and the mean are over the shells above that have a principal value of 5 MHz or more in HSE06, and the mean is of the changes' sizes, in the principal value whose axis lies nearest to that of HSE06's largest. DD-PBE0 has nearly HSE06's share of exact exchange in this host, so their agreement is little test.", "DD-PBE0": {"overlap_of_the_atoms'_spins": 0.99, "shells_with_the_same_sign_of_a": "7 of 7", "same_strongest_shell": true, "mean_change_in_the_largest_principal_value_percent": 1}, "r²SCAN": {"overlap_of_the_atoms'_spins": 0.93, "shells_with_the_same_sign_of_a": "7 of 7", "same_strongest_shell": true, "mean_change_in_the_largest_principal_value_percent": 9}, "PBEsol": {"overlap_of_the_atoms'_spins": 0.84, "shells_with_the_same_sign_of_a": "7 of 7", "same_strongest_shell": true, "mean_change_in_the_largest_principal_value_percent": 28}}, "host_crystal": {"space_group": "P6_3/mmc", "primitive_cell_Å": ["2.5040 0.0000 0.0000", "-1.2520 2.1685 0.0000", "0.0000 0.0000 6.6610"], "supercell_matrix": [[-2, 3, -1], [-2, 3, 1], [5, 3, -1]], "nearest_image_Å": 12.8}, "run_times": ["a rough start in PBEsol or PBEsol+U, an HSE06 relaxation, and the couplings in HSE06 and then in the three other methods, in VASP (168 atoms): 4,167 s on 16 vCPUs (AMD EPYC)."]}